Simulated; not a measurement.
{"formula": "BaFe3(CO3)4", "space_group": "R3", "property": "phonon spectrum", "method": {"name": "harmonic phonons by finite displacements in r²SCAN+U", "program": "Our DFT code for the forces and phonopy 4.13 for the interpolation, with our own scripts for the force constants and sums", "known_error": "In our tests of r²SCAN, 11 of 136 crystals with a measured structure had an imaginary mode, and in 7 crystals whose lowest mode was at 20i to 73i cm⁻¹, VASP's lay within 9 cm⁻¹ of it."}, "notes": ["The force constants are from frozen waves at 8 distinct wavevectors, on a superlattice that is at least 12 Å across.", "Its magnetic state has less symmetry than its space group, as has any distortion that comes with it, which can split modes, and where it makes two kinds of one named point, the softer is listed.", "The LO–TO splitting is from Born charges and ε∞ found by perturbation theory in our DFT code with PBEsol+U, on the crystal as relaxed in PBEsol+U, with a U of 3.5 eV on Fe, so the longitudinal modes and the highest frequency are less sure than the rest.", "The optical frequencies at Γ are without the shift of the longitudinal modes.", "The zone's boundary is listed only where a wave doubles the cell.", "The dispersion's lines are in the reciprocal axes of the conventional cell, and run from Γ up to the wave that doubles the primitive cell. A point with * is interpolated, which is least sure for the lowest branches, and can make a real mode imaginary. At ζ = 0 the longitudinal modes have their shift for that direction. The moments make some equivalent directions unlike. Each line is only one of those, and its indices don't say which.", "A negative frequency is an imaginary one.", "Wavevectors q are in the reciprocal axes of the conventional cell. After ≡ comes the shortest equivalent one.", "The remaining notes are on the crystal's structure and ground state.", "In our tests on oxides, the gap in r²SCAN with a U missed measured ones by 0.5 eV on average, and was about as often too wide as too narrow.", "r²SCAN+U can choose the wrong magnetic order, or give one to a crystal that really has none.", "With a U, an order of the d orbitals can distort a crystal far more than it really does."], "caution": "Some of these results are doubtful; see the notes after them.", "structure": {"cell": {"a": 9.743, "c": 8.266}, "sites": [["Ba", "3a", 0, 0, 0], ["Fe", "9b", 0.0087, 0.55, 0.0281], ["C", "3a", 0, 0, 0.5325], ["C", "9b", 0.1227, 0.3401, 0.8643], ["O", "9b", 0.0033, 0.1936, 0.2234], ["O", "9b", 0.0121, 0.5918, 0.5425], ["O", "9b", 0.1135, 0.4362, 0.4961], ["O", "9b", 0.1335, 0.1318, 0.5331]], "relaxed_in": "r²SCAN+U (U = 2.5 eV on Fe)", "starting_structure": "a calculated one from the Alexandria database"}, "values": {"has_imaginary_modes": true, "most_imaginary_frequency_cm-1": -185, "most_imaginary_at": "q = (0, 1/2, 1) ≡ (1/2, 1/2, 0)", "highest_frequency_cm-1": 1593, "optical_frequencies_at_gamma_cm-1": [53, 66, 66, 87, 88, 119, 123, 132, 132, 146, 146, 148, 163, 176, 176, 186, 203, 204, 216, 235, 235, 243, 243, 267, 278, 294, 294, 315, 323, 323, 334, 334, 359, 676, 677, 694, 694, 698, 709, 724, 724, 840, 848, 848, 858, 1072, 1093, 1093, 1104, 1349, 1349, 1381, 1382, 1385, 1490, 1511, 1511], "highest_longitudinal_frequency_at_gamma_cm-1": 1593, "frequencies_at_zone_boundary_cm-1": {"q = (0, 1/2, 1) ≡ (1/2, 1/2, 0)": [-185, -65, 60, 68, 75, 99, 99, 110, 123, 127, 140, 142, 147, 158, 168, 178, 186, 194, 199, 206, 209, 212, 216, 235, 240, 246, 255, 278, 283, 290, 300, 312, 324, 334, 346, 363, 680, 687, 691, 694, 697, 714, 725, 726, 840, 849, 853, 859, 1075, 1092, 1095, 1099, 1228, 1328, 1363, 1401, 1451, 1481, 1524, 1591], "q = (0, 0, 3/2) ≡ (0, 1, 1/2)": [-185, -166, -160, 72, 86, 86, 116, 116, 128, 128, 133, 141, 142, 153, 178, 186, 186, 198, 198, 211, 219, 220, 232, 240, 244, 245, 245, 275, 275, 291, 302, 303, 311, 348, 348, 356, 682, 682, 692, 699, 699, 723, 726, 726, 844, 844, 854, 858, 1075, 1094, 1094, 1097, 1230, 1233, 1302, 1431, 1431, 1539, 1539, 1566], "q = (1/2, 0, 1/2)": [-66, 46, 60, 68, 79, 85, 101, 105, 114, 127, 131, 136, 152, 162, 166, 175, 180, 184, 188, 194, 201, 211, 225, 231, 242, 255, 268, 275, 280, 302, 315, 320, 326, 332, 347, 361, 679, 682, 691, 695, 697, 712, 722, 727, 844, 845, 852, 859, 1073, 1096, 1097, 1099, 1304, 1361, 1380, 1400, 1409, 1501, 1517, 1552]}, "dispersion_cm-1": {"(ζ, 0, 0)": {"ζ = 0": [0, 0, 0, 53, 66, 71, 87, 93, 119, 123, 132, 134, 146, 148, 149, 163, 176, 185, 186, 203, 207, 216, 235, 236, 243, 259, 267, 278, 294, 315, 318, 323, 327, 334, 359, 367, 677, 677, 694, 694, 698, 709, 724, 725, 840, 848, 850, 858, 1072, 1093, 1096, 1104, 1349, 1376, 1381, 1385, 1413, 1490, 1511, 1593], "ζ = 3/4*": [-140, -119, -27, 74, 81, 91, 97, 115, 122, 131, 141, 147, 155, 163, 175, 178, 183, 189, 195, 200, 210, 215, 220, 226, 234, 240, 247, 278, 281, 290, 301, 311, 324, 337, 353, 366, 678, 682, 692, 695, 699, 717, 723, 728, 840, 849, 852, 859, 1074, 1092, 1095, 1098, 1249, 1312, 1333, 1425, 1438, 1484, 1541, 1585], "ζ = 3/2": [-185, -65, 60, 68, 75, 99, 99, 110, 123, 127, 140, 142, 147, 158, 168, 178, 186, 194, 199, 206, 209, 212, 216, 235, 240, 246, 255, 278, 283, 290, 300, 312, 324, 334, 346, 363, 680, 687, 691, 694, 697, 714, 725, 726, 840, 849, 853, 859, 1075, 1092, 1095, 1099, 1228, 1328, 1363, 1401, 1451, 1481, 1524, 1591]}, "(ζ, ζ, 0)": {"ζ = 0": [0, 0, 0, 53, 66, 71, 87, 93, 119, 123, 132, 134, 146, 148, 149, 163, 176, 185, 186, 203, 207, 216, 235, 236, 243, 259, 267, 278, 294, 315, 318, 323, 327, 334, 359, 367, 677, 677, 694, 694, 698, 709, 724, 725, 840, 848, 850, 858, 1072, 1093, 1096, 1104, 1349, 1376, 1381, 1385, 1413, 1490, 1511, 1593], "ζ = 1/3*": [-136, -52, 53, 69, 78, 92, 96, 113, 122, 125, 139, 143, 152, 161, 166, 172, 179, 191, 194, 201, 209, 217, 218, 228, 239, 247, 256, 277, 285, 292, 306, 313, 329, 334, 346, 364, 680, 685, 692, 693, 696, 714, 723, 727, 840, 849, 852, 858, 1073, 1095, 1096, 1100, 1264, 1337, 1365, 1400, 1444, 1482, 1520, 1592], "ζ = 1/2": [-177, -75, 59, 68, 75, 99, 99, 110, 123, 127, 140, 142, 147, 158, 168, 179, 186, 194, 199, 206, 209, 212, 216, 235, 240, 245, 255, 278, 283, 290, 300, 312, 324, 334, 346, 363, 680, 687, 691, 694, 697, 714, 725, 726, 840, 849, 853, 859, 1075, 1093, 1095, 1099, 1231, 1327, 1363, 1401, 1451, 1481, 1524, 1592]}, "(0, 0, ζ)": {"ζ = 0": [0, 0, 0, 59, 65, 66, 87, 88, 119, 132, 132, 139, 146, 146, 159, 166, 176, 176, 200, 203, 204, 217, 235, 235, 243, 243, 267, 284, 294, 294, 323, 323, 334, 334, 358, 375, 676, 677, 694, 694, 698, 709, 724, 724, 846, 848, 848, 862, 1072, 1093, 1093, 1104, 1349, 1349, 1381, 1382, 1385, 1496, 1511, 1511], "ζ = 3/4*": [-116, -47, 67, 76, 87, 92, 100, 114, 124, 132, 135, 143, 150, 152, 173, 176, 178, 191, 193, 198, 205, 209, 214, 226, 229, 245, 246, 280, 285, 289, 304, 314, 332, 335, 359, 372, 675, 679, 694, 696, 698, 716, 723, 728, 841, 850, 851, 862, 1075, 1090, 1096, 1099, 1270, 1336, 1342, 1416, 1437, 1477, 1544, 1568], "ζ = 3/2": [-185, -166, -160, 72, 86, 86, 116, 116, 128, 128, 133, 141, 142, 153, 178, 186, 186, 198, 198, 211, 219, 220, 232, 240, 244, 245, 245, 275, 275, 291, 302, 303, 311, 348, 348, 356, 682, 682, 692, 699, 699, 723, 726, 726, 844, 844, 854, 858, 1075, 1094, 1094, 1097, 1230, 1233, 1302, 1431, 1431, 1539, 1539, 1566]}}, "density_of_states": {"bin_width_cm-1": 100, "percent_of_modes": [8, 22, 17, 10, 0, 0, 8, 5, 7, 0, 6, 0, 2, 4, 4, 4], "percent_imaginary": 3.2}, "mean_frequency_cm-1": null, "zero_point_energy_meV_per_atom": null, "vibrational_entropy_J_per_K_mol_atoms": null, "isochoric_heat_capacity_J_per_K_mol_atoms": null}, "ground_state": {"method": "r²SCAN+U", "program": "our DFT code", "energy_above_hull_meV_per_atom": 46, "magnetic_order": "antiferromagnetic"}, "notes_on_the_results": {"notes": ["There are imaginary modes at 7 of the 8 wavevectors that were calculated. The lowest calculated mode is 185i cm⁻¹ at q = (0, 1/2, 1) ≡ (1/2, 1/2, 0). It has 80% of its kinetic energy on O and 12% on C. O moves furthest. So the crystal would distort at 0 K, unless zero-point motion prevents it. Heat can make such a structure stable, which harmonic phonons can't show.", "The sums over the modes don't count as values, since they need every mode to be real. With every imaginary mode, which is 3.2% of all, taken as a real one of the same size, the sums over the zone give a mean frequency of 531 cm⁻¹, a zero-point energy of 98.8 meV per atom, and at 298 K an entropy of 18.9 and a heat capacity of 16.0 J/(K·mol of atoms). The lowest gap in the spectrum runs from 375 to 675 cm⁻¹.", "The forces are those of its calculated antiferromagnetic order at 0 K.", "Its d or f orbitals are ordered, and how its modes split depends on which of their states the search found.", "The remaining notes are on the crystal's structure and ground state.", "The crystal's relaxation began in space group R32 with 20 atoms in the primitive cell, and didn't keep that symmetry."]}, "run_times": {"this_property": ["Our DFT code, r²SCAN+U single point, 541 runs (spin-polarised): from 54 s (40 atoms, 64 k-points) to 5.2 min (80 atoms, 32 k-points) on 16 vCPUs (AMD EPYC), summing to 23 h.", "Our DFT code, PBEsol+U single point, 3 runs (40 atoms, spin-polarised): from 21 s (24 k-points) to 63 s (80 k-points) on 16 vCPUs (AMD EPYC), summing to 1.9 min.", "Our DFT code, PBEsol+U search for the lowest filling of the orbitals (40 atoms, 8 k-points, spin-polarised, light settings): 3.1 min on 4 vCPUs (AMD EPYC).", "Our DFT code, PBEsol+U relaxation (40 atoms, 24 k-points, spin-polarised, 6 steps): 57 s on 16 vCPUs (AMD EPYC).", "Our DFT code, PBEsol+U single point with band energies, 2 runs (40 atoms, 80 k-points, spin-polarised): 74 s (bands at 26 k-points) and 2.3 min (bands at 117 k-points) on 16 vCPUs (AMD EPYC).", "Our DFT code, PBEsol+U DFPT permittivity and Born charges with their ground state (40 atoms, 48 k-points, spin-polarised): 43 min on 16 vCPUs (AMD EPYC).", "phonopy, phonon spectrum and thermal properties from given force constants (20 atoms): 10 s on 4 vCPUs (AMD EPYC).", "phonopy, phonon density of states from given force constants (20 atoms): 5 s on 4 vCPUs (AMD EPYC).", "phonopy, phonon dispersion from given force constants (20 atoms): 1 s on 4 vCPUs (AMD EPYC).", "Together these used 383 vCPU-hours."]}}